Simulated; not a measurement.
{"formula": "KSrLaBr6", "space_group": "P-31c", "property": "spin–orbit splittings at the band edges", "method": {"name": "r²SCAN with spin–orbit coupling", "program": "dft", "known_error": "In our tests on 11 semiconductors with no atom heavier than tellurium, r²SCAN's split-off energies were typically 5% under the measured ones (in Carrier and Wei, arXiv:cond-mat/0403409), while its gaps are usually too narrow, and its spin splittings have had only one test against measurement (Sakano et al., arXiv:1205.3005)."}, "notes": ["The bands, and so the gap, were made self-consistent with spin–orbit coupling, with no atom moved.", "The crystal has an inversion, which with time reversal keeps every level twofold, so no band's spins are split.", "Coordinates of k are in the reciprocal axes of the conventional cell.", "The remaining notes are on the crystal's structure and ground state.", "The gap of a halide in r²SCAN+rVV10 is typically 25 to 35% too narrow, by our tests."], "structure": {"cell": {"a": 7.766, "c": 13.324}, "sites": [["K", "2b", 0, 0, 0], ["Sr", "2c", "1/3", "2/3", 0.25], ["La", "2d", "2/3", "1/3", 0.25], ["Br", "12i", 0.009, 0.3644, 0.626]], "relaxed_in": "r²SCAN+rVV10", "starting_structure": "a calculated one from the Alexandria database"}, "values": {"r²SCAN_gap_without_the_coupling_eV": 4.43, "r²SCAN_gap_with_the_coupling_eV": 4.28, "valence_top_at": "Γ", "conduction_bottom_at": "near k = (0.25, 0, 0.5)", "valence_spin_splitting_meV": 0, "valence_spin_splitting_coefficient_α_eV_Å": 0, "conduction_spin_splitting_meV": 0, "conduction_spin_splitting_coefficient_α_eV_Å": 0}, "ground_state": {"method": "r²SCAN+rVV10", "program": "dft", "energy_above_hull_meV_per_atom": 74, "magnetic_order": "none"}, "notes_on_the_results": {"notes": ["Without the coupling, neither edge is a threefold level that lies clear of the other bands, so no split-off energy is given."]}, "run_times": {"this_property": ["r²SCAN single point, 2 runs (18 atoms): 11 s (18 k-points) and 19 s (75 k-points) on 4 vCPUs (Intel Xeon).", "r²SCAN single point with band energies, 2 runs (18 atoms, 18 k-points): 7 s (bands at 33 k-points) and 12 s (bands at 19 k-points) on 16 vCPUs.", "r²SCAN+SOC single point with band energies (18 atoms, 18 k-points, with a search for the band edges over many further k-points): 11 s on 16 vCPUs (AMD EPYC).", "Together these used 10 vCPU-minutes."]}}